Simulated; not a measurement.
{"formula": "MgCd2S3", "space_group": "Imm2", "property": "dielectric response", "method": {"name": "r²SCAN perturbation theory, at 0 K", "program": "dft", "known_error": "In our tests against measurements, in r²SCAN, electronic permittivities of main-group and closed-shell compounds were typically 4% too high (65 crystals), and static ones under 20 were 4% off (85, mostly measured at room temperature)."}, "notes": ["The indices and the reflectance, at normal incidence, hold well below the gap and above the vibrations, and the polarisability is by Clausius and Mossotti's relation. A single permittivity is a mean over directions, and the single index and the reflectance follow from the mean electronic permittivity. The principal indices are listed lowest first, and the birefringence is their spread.", "Tensors have x along a and y in the plane of a and b, and a Born tensor is that of the atom at its site's listed position, with a row for each direction of the field. An element's sites are numbered in the structure's order.", "The listed frequencies are harmonic, at Γ and transverse, with each degenerate set given once. Stability away from Γ wasn't calculated.", "The static permittivity is for a cell that keeps its shape, so it leaves out any part from a piezoelectric strain.", "The remaining notes are on the crystal's structure and ground state.", "The gap in r²SCAN is typically 20 to 30% too narrow, by our tests."], "caution": "Some of these results are doubtful; see the notes after them.", "structure": {"cell": {"a": 4.107, "b": 12.308, "c": 5.796}, "sites": [["Mg", "2a", 0, 0, 0], ["Cd", "4d", 0, 0.3347, 0.0031], ["S", "2b", 0, 0.5, 0.2676], ["S", "4d", 0, 0.162, 0.2444]], "relaxed_in": "r²SCAN", "starting_structure": "a calculated one from the Alexandria database"}, "values": {"static_permittivity": 7.96, "electronic_permittivity": 4.79, "ionic_permittivity": 3.17, "refractive_index": 2.19, "principal_refractive_indices": [2.185, 2.188, 2.194], "birefringence": 0.01, "reflectance_below_the_gap": 0.139, "electronic_polarisability_Å3_per_formula_unit": 19.5, "static_permittivity_tensor": [[8.02, 0, 0], [0, 7.95, 0], [0, 0, 7.92]], "electronic_permittivity_tensor": [[4.81, 0, 0], [0, 4.79, 0], [0, 0, 4.77]], "born_charges_e": [{"site": "Mg", "mean": 1.94, "tensor": [[1.87, 0, 0], [0, 1.95, 0], [0, 0, 2.0]]}, {"site": "Cd", "mean": 2.13, "tensor": [[2.16, 0, 0], [0, 2.13, 0.16], [0, -0.19, 2.09]]}, {"site": "S1", "mean": -2.04, "tensor": [[-1.93, 0, 0], [0, -2.1, 0], [0, 0, -2.08]]}, {"site": "S2", "mean": -2.08, "tensor": [[-2.13, 0, 0], [0, -2.05, 0.01], [0, -0.02, -2.06]]}], "infrared_active_frequencies_cm-1": [87, 88, 96, 176, 187, 240, 261, 265, 276, 279, 338, 338, 338], "permittivity_that_each_adds": [0.03, 0.1, 0.05, 0.26, 0.29, 0.73, 0.46, 0.47, 0.03, 0.01, 0.24, 0.25, 0.24], "other_optical_frequencies_cm-1": [54, 258], "highest_polar_longitudinal_frequency_cm-1": 376}, "ground_state": {"method": "r²SCAN", "program": "dft", "energy_above_hull_meV_per_atom": 12, "magnetic_order": "none"}, "notes_on_the_results": {"notes": ["The k-mesh may be coarse for the vibrations. It wasn't refined further, since a small error in their forces would change the static permittivity by under 4%.", "Of the 3.17 that the ions add to the mean permittivity, 0.73 comes from the vibration at 240 cm⁻¹ (kinetic energy 82% S and 17% Cd), 0.47 from that at 265 cm⁻¹ (80% S and 13% Mg) and 0.46 from that at 261 cm⁻¹ (82% S). The lowest vibration that adds 0.1 or more is at 176 cm⁻¹ (42% Cd, 34% S and 24% Mg), and adds 0.26. The polar vibrations' mean frequency, weighted by what each adds and taken over inverse squares, is 215 cm⁻¹. That leaves out those under 88 cm⁻¹, which together add only 0.03.", "The lowest optical vibration's kinetic energy is 87% Cd and 13% S, and the highest one's 53% Mg and 47% S."]}, "run_times": {"this_property": ["r²SCAN DFPT Γ-point phonons, permittivity and Born charges with their ground state (6 atoms, 120 k-points, further k-points of its own for the field's response): 30 s on 16 vCPUs (AMD EPYC)."]}}